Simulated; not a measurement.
{"formula": "BaCoTeO6", "space_group": "C2", "property": "relaxed structure and formation energy", "method": {"name": "r²SCAN+U (U = 2.3 eV on Co)", "program": "dft", "known_error": "On oxides and halides with a U in our tests, it missed measured formation enthalpies by 0.03 eV per atom and volumes by 1% on average. Its competing phases and elements may have used any of our builds. Put on one zero, their energies agreed within 0.13 meV per atom in nine of ten, but about one magnetic run in fifty ended in another state."}, "notes": ["A learned potential took the relaxation's first steps, and DFT finished it. No distortion of lower symmetry was looked for, except any that an order of spins or orbitals brings, so the crystal may be unstable against one.", "The values with spin–orbit coupling rest on a further run, with no atom moved and the spins started along c. All the others leave it out.", "The hull is built from a list of measured and predicted phases of these elements, in the same method. Most of those were relaxed by a learned potential and then loosely by DFT, which in a few left the potential's cell as it was.", "The energies of the metals with a U, and of O₂, F₂ and Cl₂, each have a shift that is fitted to measured formation enthalpies.", "A label such as O1 counts that element's sites, in the structure's order.", "The crystal's structure is within 0.1 Å of space group P312.", "The formation energy is relative to bcc Ba, Co's fitted energy, trigonal Te and O₂'s fitted energy.", "Our list of phases has no other structure of this formula, so none was compared.", "Its gap is called direct or indirect in the zone of the magnetic cell, which is twice as large as the crystal's primitive cell and folds its bands.", "In our tests on oxides, the gap in r²SCAN with a U missed measured ones by 0.5 eV on average, and was about as often too wide as too narrow.", "r²SCAN+U can choose the wrong magnetic order, or give one to a crystal that really has none.", "With a U, an order of the d orbitals can distort a crystal far more than it really does."], "caution": "Some of these results are doubtful; see the notes after them.", "values": {"formation_energy_eV_per_atom": -1.7, "energy_above_hull_meV_per_atom": 3, "band_gap_eV": 1.91, "gap_is_direct": true, "least_direct_gap_eV": 1.91, "density_g_per_cm3": 5.38, "volume_Å3_per_atom": 14.4, "magnetic_order": "antiferromagnetic", "kind_of_order_is_decided_in_this_method": true, "net_moment_μB_per_formula_unit": 0.0, "formation_energy_with_spin_orbit_eV_per_atom": -1.693, "band_gap_with_spin_orbit_eV": 1.9, "dimensions_of_bonding": 3, "is_polar": false, "nearest_neighbours_Å": {"Co–O": 1.85, "Te–O": 1.92, "Ba–O": 2.68}, "neighbours": {"Ba": "6 O (4 at 2.68 and 2 at 2.70 Å) [BaO₆ octahedron, angles 78 to 103°; 6 more O at 3.59 to 3.63 Å]", "Co": "6 O (2 at 1.85 and 4 at 1.90 Å) [CoO₆ octahedron, angles 80 to 102°]", "Te": "6 O (4 at 1.92 and 2 at 1.95 Å) [TeO₆ octahedron, angles 79 to 100°]", "O1": "1 Co at 1.90 Å, 1 Te at 1.92 Å (Co–O–Te 101°) and 1 Ba at 2.68 Å", "O2": "1 Co at 1.85 Å, 1 Te at 1.95 Å (Co–O–Te 100°) and 1 Ba at 2.70 Å", "O3": "1 Co at 1.90 Å, 1 Te at 1.92 Å (Co–O–Te 99°) and 1 Ba at 2.68 Å"}, "lowest_mixture_of_other_formulas": [{"formula": "BaTeO4", "space_group": "Pbcn", "share_of_atoms": 0.667, "formation_energy_eV_per_atom": -2.047, "structure_is_from": "the Materials Project"}, {"formula": "Co3O4", "space_group": "Fd-3m", "share_of_atoms": 0.259, "formation_energy_eV_per_atom": -1.309, "structure_is_from": "the Materials Project"}, {"formula": "O2", "share_of_atoms": 0.074}], "energy_above_that_mixture_meV_per_atom": 3}, "structure": {"cell": {"a": 5.086, "b": 8.734, "c": 5.837, "beta": 90.56}, "sites": [["Ba", "2a", 0, 0, 0], ["Co", "2b", 0, 0.6698, 0.5], ["Te", "2b", 0, 0.3325, 0.5], ["O", "4c", 0.1124, 0.5029, 0.6855], ["O", "4c", 0.1875, 0.8032, 0.685], ["O", "4c", 0.1967, 0.1903, 0.6862]], "relaxed_in": "r²SCAN+U (U = 2.3 eV on Co)", "before_relaxation": {"source": "a calculated one from the Alexandria database", "space_group": "P312", "cell": {"a": 5.135, "c": 5.875}, "sites": [["Ba", "1a", 0, 0, 0], ["Co", "1d", "1/3", "2/3", 0.5], ["Te", "1f", "2/3", "1/3", 0.5], ["O", "6l", 0.0079, 0.3934, 0.6875]]}}, "notes_on_the_results": {"notes": ["The crystal's relaxation began in space group P312 with 9 atoms in the primitive cell, and didn't keep that symmetry.", "Through its 6 O, Ba shares corners with 6 Co and 6 Te. Through its 6 O, Co shares edges with 3 Te, and corners with 6 Ba. Through its 6 O, Te shares edges with 3 Co, and corners with 6 Ba.", "The relaxed crystal is itself among the listed phases, one from Alexandria.", "Occupations of the d shells' natural orbitals, out of 1 for each spin, with U = 2.3 eV on Co: Co, majority 1.00 × 2, 0.99, 0.54, 0.52 and minority 0.99 × 2, 0.45, 0.36, 0.22.", "The electrons with a U may settle in several states, and this is the lowest that a search found in this cell. The orbitals with a U have less symmetry than the starting structure, and the atoms were free to follow."]}, "run_times": {"relaxation_and_ground_state": ["The learned potential PET-OMat, first guess at the structure, which DFT may not use (9 atoms): 16 s on 4 vCPUs (AMD EPYC).", "r²SCAN+U single point, 23 runs: from 9 s (9 atoms, 48 k-points, light settings) to 59 s (9 atoms, 7×7×7 k-mesh, spin-polarised) on 4 vCPUs (AMD EPYC), summing to 9.1 min.", "r²SCAN+U single point, 6 runs (18 atoms, spin-polarised): from 11 s (32 k-points, light settings) to 52 s (150 k-points) on 16 vCPUs (AMD EPYC), summing to 2.3 min.", "r²SCAN+U search for the lowest filling of the orbitals, 3 runs (spin-polarised, light settings): from 18 s (18 atoms, 12 k-points) to 5.3 min (9 atoms, 3×3×3 k-mesh) on 4 vCPUs (AMD EPYC), summing to 6.4 min.", "r²SCAN+U relaxation (9 atoms, 81 k-points, spin-polarised, 7 steps): 42 s on 4 vCPUs (AMD EPYC).", "r²SCAN+U relaxation, 6 runs (spin-polarised): from 14 s (9 atoms, 72 k-points, 7 steps) to 53 s (18 atoms, 72 k-points, 8 steps) on 16 vCPUs (AMD EPYC), summing to 2.5 min.", "r²SCAN+U single point with band energies, 2 runs (18 atoms, 180 k-points, spin-polarised): 27 s (bands at 5 k-points) and 33 s (bands at 78 k-points) on 16 vCPUs (AMD EPYC).", "r²SCAN+U single point with band energies (18 atoms, 24 k-points, bands at 9 k-points, spin-polarised): 25 s on 4 vCPUs (AMD EPYC).", "r²SCAN+U+SOC single point with band energies (18 atoms, 24 k-points, bands at 9 k-points): 78 s on 16 vCPUs (AMD EPYC).", "Together these used 3.0 vCPU-hours."]}}